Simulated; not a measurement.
{"formula": "C6H10N6O4", "space_group": "P-1", "property": "Bader charges", "method": {"name": "r²SCAN+rVV10, with Bader's analysis of the density", "program": "our DFT code", "known_error": "In our tests on over 100 crystals, our DFT code's and VASP's mean charges of an element differed by 0.01 e in the median, and by about 0.3 e at most, in perchlorates, where our DFT code's match a calculation with all the electrons."}, "notes": ["Sites are numbered by element in the order of the structure's list, and are given only where an element's atoms differ by 0.05 e or more.", "A Bader charge is not an oxidation state: in a salt it's usually smaller, and in an alloy it also counts how the atoms share the space.", "Our own script averages the atoms' charges, and gives any maximum of the density on a bond between two like atoms of a non-metal or metalloid to those atoms.", "The remaining notes are on the crystal's structure and ground state.", "In a crystal of molecules, the gap in r²SCAN+rVV10 was typically 35 to 45% narrower than by G₀W₀ in our tests."], "values": {"mean_charges_e": {"C": 1.44, "H": 0.44, "O": -1.26, "N": -1.33}, "charges_of_unlike_sites_e": {"C1": 1.78, "C2": 1.71, "C3": -0.06, "C4": 1.68, "C5": 1.78, "C6": 1.73, "H1": 0.52, "H2": 0.11, "H3": 0.11, "H4": 0.5, "H5": 0.49, "H6": 0.5, "H7": 0.51, "H8": 0.65, "H9": 0.56, "H10": 0.5, "N1": -1.33, "N2": -1.31, "N3": -1.3, "N4": -1.34, "N5": -1.39, "N6": -1.34}, "mean_basin_volumes_Å3": {"C": 5.2, "H": 3.1, "O": 16.6, "N": 15.1}}, "structure": {"cell": {"a": 5.112, "b": 7.239, "c": 12.979, "alpha": 104.48, "beta": 95.85, "gamma": 105.57}, "sites": [["C", "2i", 0.0091, 0.1644, 0.1845], ["C", "2i", 0.0821, 0.7874, 0.9799], ["C", "2i", 0.2257, 0.672, 0.4443], ["C", "2i", 0.3012, 0.7356, 0.3465], ["C", "2i", 0.3455, 0.3797, 0.1221], ["C", "2i", 0.4571, 0.7147, 0.5386], ["H", "2i", 0.0836, 0.1132, 0.332], ["H", "2i", 0.0754, 0.7453, 0.4746], ["H", "2i", 0.1088, 0.5129, 0.4181], ["H", "2i", 0.2073, 0.7705, 0.1312], ["H", "2i", 0.2431, 0.0146, 0.7447], ["H", "2i", 0.2665, 0.4599, 0.7907], ["H", "2i", 0.3322, 0.436, 0.9201], ["H", "2i", 0.3414, 0.1473, 0.569], ["H", "2i", 0.4043, 0.3203, 0.2731], ["H", "2i", 0.4543, 0.9263, 0.0783], ["O", "2i", 0.1304, 0.6935, 0.2643], ["O", "2i", 0.3054, 0.1694, 0.4616], ["O", "2i", 0.3996, 0.6359, 0.6118], ["O", "2i", 0.4397, 0.1629, 0.647], ["N", "2i", 0.0542, 0.9182, 0.7378], ["N", "2i", 0.1729, 0.8762, 0.9045], ["N", "2i", 0.1729, 0.3392, 0.0299], ["N", "2i", 0.2612, 0.8301, 0.0704], ["N", "2i", 0.2697, 0.2917, 0.2001], ["N", "2i", 0.4045, 0.4919, 0.8595]], "relaxed_in": "r²SCAN+rVV10", "starting_structure": "a measured one from the Crystallography Open Database"}, "ground_state": {"method": "r²SCAN+rVV10", "program": "our DFT code", "energy_above_hull_meV_per_atom": 60, "magnetic_order": "none"}, "notes_on_the_results": {"notes": ["The remaining notes are on the crystal's structure and ground state.", "Its volume ends 7% smaller than in the measured structure from which it began. The calculation leaves out thermal and zero-point expansion."]}, "run_times": {"this_property": ["Our DFT code, r²SCAN+rVV10 single point with Bader charges (52 atoms, 112 k-points): 31 s on 16 vCPUs (AMD EPYC)."]}}